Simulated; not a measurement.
{"formula": "SrCaF4", "space_group": "P4/mmm", "property": "effective masses", "method": {"name": "r²SCAN without spin–orbit coupling or phonons, as the bare bands' conductivity masses, averaged over each edge's carriers at 300 K", "program": "The DFT code and BoltzTraP2 26.3.1", "known_error": "We have no test on bands as narrow as its holes', whose masses depend strongly on the functional, and whose real carriers often hop as small polarons, while in our tests the electrons' masses of 12 semiconductors were 8% off HSE06's."}, "notes": ["A carrier's mass is the harmonic mean over directions.", "The distance to the next band is the least at one k-point, among the states within 0.1 eV of the edge.", "The remaining notes are on the crystal's structure and ground state.", "The gap of a halide in r²SCAN is typically 25 to 35% too narrow, by our tests."], "structure": {"cell": {"a": 3.964, "c": 5.647}, "sites": [["Sr", "1a", 0, 0, 0], ["Ca", "1d", 0.5, 0.5, 0.5], ["F", "4i", 0, 0.5, 0.2626]], "relaxed_in": "r²SCAN", "starting_structure": "a calculated one from the Open Quantum Materials Database"}, "values": {"electron_mass_mₑ": 0.6, "electron_masses_by_direction_mₑ": {"in the ab plane": 0.59, "along c": 0.61}, "electron_density_of_states_mass_mₑ": 0.59, "effective_density_of_conduction_states_at_300_K_per_cm3": 1.1e+19, "conduction_bottom_at": "Γ", "distance_to_the_next_conduction_band_eV": 1.18, "hole_mass_mₑ": 3.0, "hole_masses_by_direction_mₑ": {"in the ab plane": 2.7, "along c": 4.2}, "hole_density_of_states_mass_mₑ": 5.4, "effective_density_of_valence_states_at_300_K_per_cm3": 3.1e+20, "valence_top_at": "M", "distance_to_the_next_valence_band_eV": 0.01}, "ground_state": {"method": "r²SCAN", "program": "dft", "energy_above_hull_meV_per_atom": 16, "magnetic_order": "none"}, "run_times": {"this_property": ["r²SCAN single point with band energies, 5 runs (6 atoms, 96 k-points): from 7 s (bands at 72 k-points) to 11 s (bands at 320 k-points) on 4 vCPUs (AMD EPYC), summing to 44 s.", "BoltzTraP2, band interpolation and Boltzmann transport (6 atoms, 7 bands, 564 irreducible k-points): 11 s on 4 vCPUs (AMD EPYC).", "Together these used 3.7 vCPU-minutes."]}}